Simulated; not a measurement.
{"formula": "Sr2BiGaO5", "space_group": "Cmc2_1", "property": "orbital make-up of the electronic states", "method": {"name": "r²SCAN, with Löwdin's projections of the states", "program": "our DFT code", "known_error": "In our tests on 61 crystals, our DFT code and VASP agreed within 0.05 eV on a centre and 1 point on a share nine times in ten, but another choice of orbitals often changes a share by 10 to 60% of itself, and typically moves a centre by 0.1 eV, or by 0.3 for an early metal's d and 0.7 for a metal's p."}, "notes": ["Our DFT code projects the states on free atoms' orbitals, made orthogonal by Löwdin's method, and our own script averages over energy, so counts and shares are approximate.", "A shell's centre is the mean energy of the middle 80% of its filled states, over all its element's atoms, and its marks are the means around their 10% and 90% points. Its count includes its share of the bonds, so a formally empty shell has one too.", "What a shell has below the lowest energy that is counted, as in the 2s bands of N, O and F, is left out, so its count can be short.", "Energies are from the valence-band top, and states are counted down to −12 eV, or −17 for Bi 6s and Ga 4s. A shell may have gaps between its marks, so its centre is a mean and needn't be a level. Weight in a distant band can pull a mark far out, and the centre too.", "The shares of the highest filled and the lowest empty state are means over any states that are degenerate with them. Those within 0.3 eV can differ, since a flatter band nearby can outweigh that state.", "The rest of the states lies in shells that aren't named, such as most elements' outer s, or in no orbital, as between the atoms. Most metals' empty p shells aren't projected on, so their neighbours' counts and shares take in part of that weight.", "The empty d shell of Sr is projected on for the shares, and not for the counts.", "The d shell of Sr is wide enough to take in part of the neighbours' states, so its weight in the filled states can be too high.", "These states are calculated without spin–orbit coupling, which would split Bi 6p.", "The remaining notes are on the crystal's structure and ground state.", "With spin–orbit coupling a gap in r²SCAN is usually too narrow, so it needn't be nearer the real one than the gap without."], "values": {"filled_shells": {"Bi 6s": {"electrons_per_atom": 1.8, "centre_eV": -8.41, "lower_mark_eV": -9.7, "upper_mark_eV": -0.2}, "Bi 6p": {"electrons_per_atom": 1.4, "centre_eV": -3.68, "lower_mark_eV": -4.6, "upper_mark_eV": -2.4}, "Ga 4s": {"electrons_per_atom": 0.5, "centre_eV": -5.9, "lower_mark_eV": -7.2, "upper_mark_eV": -4.9}, "Ga 4p": {"electrons_per_atom": 0.8, "centre_eV": -3.74, "lower_mark_eV": -5.2, "upper_mark_eV": -2.3}, "O 2p": {"electrons_per_atom": 5.1, "centre_eV": -2.37, "lower_mark_eV": -4.6, "upper_mark_eV": -1.1}}, "shares_within_0.3_eV_of_the_valence_band_top_percent": {"O 2p": 76, "Bi 6s": 16, "Sr 4d": 3, "Bi 6p": 1, "the rest": 3}, "shares_within_0.3_eV_of_the_conduction_band_bottom_percent": {"Bi 6p": 50, "O 2p": 16, "Sr 4d": 9, "Ga 4p": 5, "Ga 4s": 1, "the rest": 20}, "shares_of_the_highest_filled_state_percent": {"O 2p": 79, "Bi 6s": 16, "Bi 6p": 2, "Sr 4d": 1, "the rest": 3}, "shares_of_the_lowest_empty_state_percent": {"Bi 6p": 46, "O 2p": 14, "Sr 4d": 8, "Ga 4p": 7, "Ga 4s": 2, "the rest": 23}}, "structure": {"cell": {"a": 3.373, "b": 16.669, "c": 9.763}, "sites": [["Sr", "4a", 0, 0.0988, 0], ["Sr", "4a", 0, 0.1102, 0.3818], ["Bi", "4a", 0, 0.2252, 0.6716], ["Ga", "4a", 0, 0.4487, 0.2302], ["O", "4a", 0, 0.0391, 0.6419], ["O", "4a", 0, 0.293, 0.0156], ["O", "4a", 0, 0.3473, 0.3149], ["O", "4a", 0, 0.356, 0.6802], ["O", "4a", 0, 0.4957, 0.8923]], "relaxed_in": "r²SCAN", "starting_structure": "a calculated one from the Alexandria database"}, "ground_state": {"method": "r²SCAN", "program": "our DFT code", "energy_above_hull_meV_per_atom": 105, "magnetic_order": "none"}, "notes_on_the_results": {"notes": ["The remaining notes are on the crystal's structure and ground state.", "Without spin–orbit coupling, a wide gap in r²SCAN of an oxide of Bi is typically within about 10% of the measured edge of absorption."]}, "run_times": {"this_property": ["Our DFT code, r²SCAN single point with density of states, 2 runs (18 atoms, 192 k-points, 1,734-point k-mesh for the density of states): 1.7 to 1.9 min each on 16 vCPUs (AMD EPYC).", "Of these, the runs added for the analysis of the shells (methods run: r²SCAN) used 30 vCPU-minutes.", "Of these, the runs added for the analysis of the band edges (methods run: r²SCAN) used 27 vCPU-minutes.", "A calculation may also rest on runs that weren't added for it."]}}